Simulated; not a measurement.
{"formula": "Mg10Si3O14(OH)4", "space_group": "Pnnm", "property": "relaxed structure and ground state", "method": {"name": "r²SCAN", "program": "VASP 6.6.1", "in_general": "The crystal is relaxed with density functional theory in VASP, a plane-wave PAW code, using r²SCAN, a meta-GGA functional, with spin. DFT starts from a learned potential's guess (PET-MAD or PET-OMat) where that lies near the starting structure, and from the starting structure too where the guess goes far. A few collinear magnetic orders are tried wherever a moment survives, and the relaxation keeps the starting symmetry unless such an order lowers it. All this is at 0 K, for perfectly ordered crystals, without zero-point energy, spin–orbit coupling, a Hubbard U or long-range dispersion forces. VASP gives the energies, forces and stresses, and our own optimiser moves the atoms and the cell, with the stress corrected for the finite cutoff."}, "values": {"volume_Å3_per_atom": 8.83, "density_g_per_cm3": 3.33, "formation_energy_eV_per_atom": -2.718, "cohesive_energy_eV_per_atom": 5.32, "band_gap_eV": 6.13, "least_direct_gap_eV": 6.13, "magnetic_order": "none"}, "structure": {"cell": {"a": 5.089, "b": 13.954, "c": 8.704}, "sites": [["Mg", "4e", 0, 0, 0.3417], ["Mg", "4f", 0, 0.5, 0.3215], ["Mg", "4g", 0.3316, 0.1737, 0], ["Mg", "8h", 0.1578, 0.8235, 0.1759], ["H", "8h", 0.078, 0.1914, 0.3976], ["Si", "2a", 0, 0, 0], ["Si", "4g", 0.0145, 0.3763, 0], ["O", "4g", 0.0073, 0.2584, 0], ["O", "4g", 0.2934, 0.5856, 0], ["O", "4g", 0.305, 0.9209, 0], ["O", "8h", 0.0179, 0.2476, 0.3412], ["O", "8h", 0.1448, 0.0734, 0.1454], ["O", "8h", 0.1684, 0.4136, 0.1568]], "relaxed_in": "r²SCAN", "starting_structure": "a published one from the Crystallography Open Database, whose coordinates are uncertain", "before_relaxation": {"space_group": "Pnn2", "cell": {"a": 5.109, "b": 14.024, "c": 8.733}, "sites": [["Mg", "2a", 0, 0, 0], ["Mg", "2a", 0, 0, 0.317], ["Mg", "2b", 0, 0.5, 0.3339], ["Mg", "2b", 0, 0.5, 0.9755], ["Mg", "4c", 0.1539, 0.176, 0.8383], ["Mg", "4c", 0.1642, 0.1775, 0.4873], ["Mg", "4c", 0.1721, 0.3269, 0.1572], ["H", "4c", 0.1, 0.8, 0.0625], ["H", "4c", 0.18, 0.73, 0.2125], ["Si", "2a", 0, 0, 0.6548], ["Si", "4c", 0.0141, 0.6234, 0.6574], ["O", "4c", 0.0048, 0.7402, 0.6555], ["O", "4c", 0.012, 0.7552, 0.0005], ["O", "4c", 0.022, 0.7505, 0.3174], ["O", "4c", 0.144, 0.924, 0.5094], ["O", "4c", 0.147, 0.9298, 0.8006], ["O", "4c", 0.153, 0.5855, 0.5026], ["O", "4c", 0.185, 0.5889, 0.8146], ["O", "4c", 0.1931, 0.5783, 0.1575], ["O", "4c", 0.2088, 0.9153, 0.1689]]}}, "measured": ["Measured at an unlisted temperature: a = 5.089 Å, b = 13.968 Å and c = 8.696 Å (Pacalo and Parise, American Mineralogist 77, 681, 1992; COD 9001445). That crystal was made under high pressure. The relaxed volume is the same. In the measured cell, the relaxed fractional coordinates put every atom within 0.10 Å of its measured place.", "The calculation began from the structure of COD 9007379 (Koch-Müller et al., Physics and Chemistry of Minerals, 2005)."], "notes_on_the_results": {"notes": ["Relaxed Mg₁₀Si₃O₁₄(OH)₄: space group Pnnm, 70 atoms in the primitive cell, 8.83 Å³ per atom, 3.33 g/cm³", "The crystal began in space group Pnn2 with 70 atoms in the primitive cell, and ended within 0.03 Å of this higher symmetry.", "Neighbours: Mg1, Mg2 and Mg3 have 6 O at 2.00 to 2.27 Å [MgO₆ octahedron, uneven bonds, angles 73 to 100°]. Mg4 has 6 O at 1.96 to 2.18 Å [MgO₆ octahedron, uneven bonds, angles 75 to 100°]. H has 1 O at 0.97 Å, and faces 1 O at 1.84 Å (O–H···O 177°). Si1 has 6 O (4 at 1.79 and 2 at 1.90 Å) [SiO₆ octahedron]. Si2 has 4 O (2 at 1.65 and 2 at 1.66 Å) [SiO₄ tetrahedron]. O1 and O6 have 1 Si at 1.65 to 1.66 Å and 3 Mg at 2.03 to 2.12 Å. O2 has 1 Si at 1.65 Å and 2 Mg at 2.11 Å. O3 has 1 Si at 1.90 Å and 5 Mg (2 at 2.15, 2 at 2.18 and 1 at 2.27 Å). O4 has 1 H at 0.97 Å and 3 Mg (1 at 1.96, 1 at 1.97 and 1 at 2.00 Å). O5 has 1 Si at 1.79 Å and 4 Mg (1 at 2.10, 1 at 2.11 and 2 at 2.12 Å). The shortest Mg–Mg distance is 2.76 Å, Mg–Si 2.95 Å and Si–Si 3.46 Å.", "DFT ends in this structure both from the starting structure and from a learned potential's guess.", "Formation energy: −2.718 eV per atom, from hcp Mg (space group P6_3/mmc), H₂ molecules, Si (space group Fd-3m) and O₂ molecules.", "Magnetism: no moments survive from a start with parallel spins.", "Band gap (r²SCAN): 6.13 eV, direct, at Γ."]}, "run_times": {"this_calculation": ["The learned potential PET-MAD, first guess at the structure, which DFT may not use (70 atoms): 20 s on 4 vCPUs (AMD EPYC).", "VASP, r²SCAN single point, 2 runs (70 atoms, 12 k-points, spin-polarised, light settings): 6.5 to 11 min each on 16 vCPUs.", "The learned potential PET-OMat, finite-difference Hessian to precondition DFT's relaxation, 3 runs (70 atoms): 19 to 33 s each on 4 vCPUs, summing to 85 s.", "VASP, r²SCAN relaxation, 3 runs (70 atoms): from 10 min (36 k-points, 1 step) to 61 min (6 k-points, 16 steps) on 16 vCPUs, summing to 1.8 h.", "VASP, r²SCAN single point with band energies (70 atoms, 16 k-points, bands at 51 k-points): 27 min on 16 vCPUs (AMD EPYC).", "Together these used 40 vCPU-hours."]}}